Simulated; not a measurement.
{"step": "Al(CH3CH(CH2)CH3)2(Me-amd)* → Al(CH3CH(CH2)CH3)(Me-amd)* + CH3CH(CH2)CH3*", "abbreviations": {"CH3CH(CH2)CH3": "isobutyl, C4H9", "Me-amd": "N,N'-dimethylacetamidinate, C4H9N2"}, "face": "RuAl(110)", "about": "Part of a network of reactions for the thermal atomic layer deposition of RuAl on itself. The slab was cut from the crystal at rev-vdW-DF2's lattice (a = 2.993 Å), and is 6.3 Å thick, with its lowest 50% of atoms held and Al and Ru outermost. In rev-vdW-DF2 its surface energy is 42% above that of the lowest face that was tried, (100), at chemical potentials midway between those of the film's equilibria with its two neighbouring solids. In rev-vdW-DF2's tests of this slab with Cl, CO and an adatom, a finer k-mesh than the energies' moved an energy of adsorption by up to 0.007 eV (0.4%), a wider cell (where the site was the same) by 0.01 eV (0.6%), and more held layers by 0.05 eV (2.7%), where the percentages are of those energies' mean size. The clean slab has no moment in rev-vdW-DF2, but r²SCAN+rVV10 has a magnetic state that is 1 meV an atom lower, which isn't used.", "method": "Plane-wave PAW DFT in our DFT code. rev-vdW-DF2 made the structures and vibrations, from starts that learned potentials proposed, and r²SCAN+rVV10, optB88-vdW and RPBE are single points on those structures. optB88-vdW is close kin to rev-vdW-DF2, so their agreement shows little, and RPBE has no dispersion, so it binds large fragments too weakly. A star marks what is adsorbed. Each fragment is alone in its cell on a clean face, where a film that grows is crowded and rough. Energies are electronic, with no zero-point energy unless they say so. The slab is Al56Ru56, with its lowest 56 atoms held, in a cell of 1.77 nm² by 25 Å, with a dipole correction. Its k-mesh is 2×2 shifted for structures and 3×3 shifted for energies, which are extrapolated from a Gaussian smearing of 0.2 eV. Each energy had a search for lower electronic states. rev-vdW-DF2's also tested for a magnet, and the other methods have spin only where it found one. Wavenumbers are with the slab held still, so by the reduced mass the stretch of a bond to one of its atoms is too low, by up to about half where that atom is much the lighter. Reactants and products are each at their lowest found, and apart, from runs that aren't among those timed here. Free molecules and solids were relaxed in rev-vdW-DF2 too, in cells and meshes of their own, and each method has one cutoff for them and the slab. Atoms count as bonded within 1.22 times the sum of their covalent radii plus 0.1 Å, and hollows of different stacking aren't told apart.", "search": "The learned potential PET-MAD began 18 scans and 40 guesses with the bonds half made, and refined the lowest, which it also tried at 24 other places. Another learned potential climbed from 32 copies of the lowest tops. DFT tried 3 of the lowest paths, and a lower one may exist. Moves between sites and conformers are taken to be faster than the step. One calculator jumped between all these structures, which is the likely cause of any warning on its trajectory's energy.", "known_errors": ["Against 15 barriers of small molecules on Ru, Rh, Ir and NiAl, derived from measurements (three are those of functionals that match molecular beams, one of them RPBE), the mean absolute error was 0.41 eV (46% of the mean size) in rev-vdW-DF2, 0.50 (55%) in r²SCAN+rVV10, 0.35 (39%) in optB88-vdW and 0.16 (18%) in RPBE. On average rev-vdW-DF2 put the 7 from the gas 0.56 eV (77%) too low, the 5 splittings on the surface 0.29 eV (31%) too low and the 3 recombinations 0.28 eV (22%) too high. In rev-vdW-DF2, 29 differences between them of over 0.2 eV (0.87 on average) were 58% off, and 86% had the right sign. So rev-vdW-DF2 missed our pass mark (0.2 eV and 25%, with differences under 50% off and 85% right in sign). RPBE met it. Trends between faces are barely tested. No measured case had a halogen, a precursor or a large ligand, or was on Mo or a silicide.", "In all 26 whole reactions that were checked against tabulated enthalpies (of metal halides, carbonyls and RuO₄), all four methods put the way from the gaseous precursor to the film too far uphill, by a mean 1.6 to 1.9 eV a molecule (47% to 57% of the mean size). Their spread doesn't show this error, and how it's shared among the steps is unknown.", "A random 162 steps were searched again on PET-MAD alone, about three times as hard and from another seed. In rev-vdW-DF2 its top was over 0.1 eV lower (about 14% of a typical barrier) in 24, and that much higher in 11. Only 10 of the lower ones were converged saddles that lead to the products, and those were at most 0.5 eV lower.", "As a test of the program alone, VASP made r²SCAN+rVV10 single points on the same structures for 1099 steps of smaller fragments without spin. Its barriers differed from our DFT code's by a mean 0.004 eV (0.6% of their mean size), and by at most 0.03."], "outcome": "The top is a saddle that was converged on DFT's forces, with a negative curvature along its mode. DFT relaxations from its two sides gave the structures before and after it. Those could stop at 0.05 eV/Å, so either may be a shelf and no true minimum.", "top_above_the_reactants_eV": {"rev-vdW-DF2": 0.43, "r²SCAN+rVV10": 0.53, "optB88-vdW": 0.49, "RPBE": 0.51, "range": "0.10 eV, 20% of their mean size (0.10 eV without RPBE)"}, "top_above_the_free_molecule_eV": {"rev-vdW-DF2": -2.21, "r²SCAN+rVV10": -2.58, "optB88-vdW": -2.1, "RPBE": 0.84, "range": "3.42 eV, 177% of their mean size (0.48 eV without RPBE)", "signs": "differ, but only by RPBE's"}, "reaction_energy_eV": {"rev-vdW-DF2": -0.46, "r²SCAN+rVV10": -0.44, "optB88-vdW": -0.36, "RPBE": -0.81, "range": "0.45 eV, 87% of their mean size (0.10 eV without RPBE)", "signs": "agree"}, "rates": {"about": "By transition-state theory, at kT/h over the highest in free energy of the top and the two sides, with no tunnelling, diffusion or count of equivalent paths. Where two fragments meet, a constant is per site, and is to be multiplied by both coverages. The adsorbate's atoms vibrate harmonically on a rigid slab, with imaginary modes and those under 50 cm⁻¹ raised to that, which understates the entropy of what is loosely bound.", "°C": [200, 300, 400], "forward": {"rev-vdW-DF2_zero_point_change_to_the_top_eV": 0.0, "rev-vdW-DF2_prefactor_over_the_top_at_300_°C_per_s": "1.5e+12", "log10_rate_constant_per_s": {"rev-vdW-DF2": [7.7, 8.5, 9.0], "r²SCAN+rVV10": [6.6, 7.6, 8.3], "optB88-vdW": [7.0, 7.9, 8.6], "RPBE": [6.8, 7.7, 8.4], "range": [1.1, 0.9, 0.7], "range_without_RPBE": [1.1, 0.9, 0.7]}}, "backward": {"rev-vdW-DF2_zero_point_change_to_the_top_eV": 0.06, "rev-vdW-DF2_prefactor_over_the_top_at_300_°C_per_s": "2.7e+10", "log10_rate_constant_per_s": {"rev-vdW-DF2": [0.4, 2.1, 3.3], "r²SCAN+rVV10": [-0.5, 1.4, 2.7], "optB88-vdW": [0.8, 2.5, 3.6], "RPBE": [-4.2, -1.7, 0.1], "range": [5.0, 4.2, 3.5], "range_without_RPBE": [1.3, 1.1, 0.9]}}, "from_the_gas": {"about": "Of an ideal gas that is trapped at every collision, and then either leaves or takes this step, on 15 sites a nm².", "collisions_per_site_and_s_at_10_Pa": [5400.0, 4900.0, 4500.0], "log10_chance_per_collision": {"rev-vdW-DF2": [0.0, 0.0, 0.0], "r²SCAN+rVV10": [0.0, 0.0, 0.0], "optB88-vdW": [0.0, 0.0, 0.0], "RPBE": [-18.3, -16.8, -15.7], "range": [18.3, 16.8, 15.7], "range_without_RPBE": [0.0, 0.0, 0.0]}}}, "in_rev-vdW-DF2": {"apart": {"Al(CH3CH(CH2)CH3)2(Me-amd)*": "Al to 1 Al and 2 Ru; C to 1 Ru; H to 1 Ru; N to 1 Al; N to 1 Ru", "Al(CH3CH(CH2)CH3)(Me-amd)*": "Al to 1 Al and 2 Ru; N to 1 Ru", "CH3CH(CH2)CH3*": "C to 1 Al and 2 Ru; H to 1 Ru (×2); C to 1 Ru"}, "along_the_path": {"before": {"eV_against_the_top_on_the_structures_mesh": -0.36, "parting_Al1–C2_Å": 2.03, "bonded": "Al to 1 Al and 2 Ru; H to 1 Ru; N to 1 Ru; C to 1 Ru; N to 1 Al and 1 Ru"}, "top": {"eV_against_the_top_on_the_structures_mesh": 0.0, "parting_Al1–C2_Å": 2.54, "bonded": "Al to 1 Al and 2 Ru; C to 1 Ru (×2); N to 1 Ru; N to 1 Al and 1 Ru"}, "after": {"eV_against_the_top_on_the_structures_mesh": -0.31, "parting_Al1–C2_Å": 3.3, "bonded": "Al to 1 Al and 2 Ru; C to 2 Ru; H to 1 Ru; N to 1 Ru; C to 1 Ru; N to 1 Al and 1 Ru"}}, "at_the_top": {"bonds_to_the_slab_Å": {"Al1–Ru(s)": [2.56, 2.56], "Al1–Al(s)": [2.64], "C2–Ru(s)": [2.26], "N32–Ru(s)": [2.19], "C33–Ru(s)": [2.24], "N38–Al(s)": [1.98], "N38–Ru(s)": [2.22]}, "own_bonds_Å": {"Al1–C2": 2.54, "C2–C5": 1.55, "C5–C7": 1.53, "C5–C11": 1.53, "Al1–C15": 2.01, "C15–C18": 1.54, "C18–C20": 1.53, "C18–C24": 1.53, "Al1–N32": 2.02, "C28–N32": 1.47, "N32–C33": 1.44, "C33–C34": 1.52, "C33–N38": 1.4, "N38–C39": 1.47}, "bader_charge_e": -0.43, "bader_charges_e": {"Al1": 1.86, "C2": -0.36, "C5": 0.07, "C7": 0.02, "C11": 0.02, "C15": -0.63, "C18": 0.08, "C20": -0.0, "C24": 0.03, "C28": 0.29, "N32": -1.22, "C33": 0.62, "C34": 0.02, "N38": -1.27, "C39": 0.3}, "work_function_eV": {"clean": 4.91, "with_it": 4.01}, "d_band_centre_of_the_bonded_atoms_when_clean_eV": -0.83, "largest_move_of_a_slab_atom_Å": 0.32, "wavenumbers_cm-1": "105i 50 62 68 76 86 102 111 117 138 140 158 164 185 192 219 221 230 239 249 255 262 272 298 318 324 329 335 350 361 380 387 393 411 424 434 470 490 530 534 586 611 648 736 793 795 862 893 902 913 927 934 940 988 992 1001 1002 1041 1044 1056 1066 1075 1079 1114 1120 1124 1144 1146 1163 1164 1188 1226 1254 1271 1277 1299 1309 1344 1349 1353 1364 1377 1381 1387 1388 1398 1404 1408 1417 1418 1424 1426 1432 1433 1438 1443 1445 1446 1457 2469 2626 2746 2781 2798 2871 2880 2888 2896 2911 2915 2927 2929 2936 2937 2939 2969 2976 2980 2986 2987 2989 2996 3001 3004 3023 3057", "structure_Å": "Al1 0.00 0.00 2.04; C2 -1.59 -1.94 2.45; H3 -2.56 -2.41 2.20; H4 -1.91 -1.08 3.07; C5 -0.78 -2.92 3.34; H6 0.08 -3.32 2.77; C7 -1.65 -4.12 3.74; H8 -1.07 -4.84 4.35; H9 -2.02 -4.66 2.86; H10 -2.52 -3.79 4.32; C11 -0.25 -2.23 4.59; H12 0.36 -1.33 4.36; H13 0.39 -2.90 5.19; H14 -1.08 -1.89 5.23; C15 -0.56 1.33 3.44; H16 -1.02 0.81 4.30; H17 0.40 1.73 3.81; C18 -1.47 2.52 3.08; H19 -1.11 2.96 2.09; C20 -2.92 2.08 2.87; H21 -3.30 1.52 3.74; H22 -3.01 1.35 2.01; H23 -3.59 2.93 2.70; C24 -1.40 3.64 4.11; H25 -1.76 3.28 5.09; H26 -0.37 4.00 4.24; H27 -2.03 4.50 3.81; C28 2.57 -1.09 2.76; H29 1.89 -1.94 2.61; H30 3.55 -1.40 2.33; H31 2.70 -0.94 3.85; N32 2.02 0.11 2.11; C33 2.90 1.24 2.17; C34 3.91 1.27 3.30; H35 4.53 0.36 3.31; H36 3.41 1.36 4.28; H37 4.60 2.12 3.18; N38 2.39 2.48 1.75; C39 2.52 3.64 2.65; H40 2.03 4.51 2.16; H41 1.98 3.44 3.60; H42 3.56 3.92 2.87; Al(s) -1.01 1.01 -0.18; Ru(s) 1.51 0.08 -0.02; Ru(s) -1.03 -1.55 0.29; Ru(s) 3.82 1.79 0.20; Al(s) 1.36 2.72 0.08"}}, "notes": ["Whatever has over nine atoms other than H is in a wider cell than the rest. Each energy is taken against its own cell's clean slab.", "In RPBE the reactant lies above the free molecule at this structure, so that method's rates here mean little.", "No barrier was sought between the gas and its adsorbed state."], "run_times": ["a search for a fragment's poses with the learned potential PET-MAD (154 atoms): 1,472 s on 16 vCPUs (Intel Xeon).", "a search for a step's saddles with the learned potential PET-MAD (154 atoms): 2,709 s on 16 vCPUs (Intel Xeon).", "rev-vdW-DF2 search for a saddle and its ends in our DFT code, with the learned potential PET-MAD choosing the steps (154 atoms): 1,786 s on 16 vCPUs (AMD EPYC).", "rev-vdW-DF2 relaxation of a slab in our DFT code (112 atoms): 59 s on 16 vCPUs (Intel Xeon).", "rev-vdW-DF2 single point on a slab in our DFT code, with a search for lower electronic states, 3 runs (112 to 154 atoms): 43 to 1,091 s each on 16 vCPUs (AMD EPYC, Intel Xeon).", "r²SCAN+rVV10 single point on a slab in our DFT code, with a search for lower electronic states, 2 runs (112 to 154 atoms): 177 to 918 s each on 16 vCPUs (AMD EPYC, Intel Xeon).", "optB88-vdW single point on a slab in our DFT code, with a search for lower electronic states, 2 runs (112 to 154 atoms): 266 to 302 s each on 16 vCPUs (Intel Xeon).", "RPBE single point on a slab in our DFT code, with a search for lower electronic states, 2 runs (112 to 154 atoms): 64 to 69 s each on 16 vCPUs (AMD EPYC).", "searches for saddles and their ends with a learned potential, and not DFT (154 atoms): 29 s on one shared H100.", "rev-vdW-DF2 force constants of an adsorbate by finite differences in our DFT code, 7 runs (154 atoms): 934 to 3,588 s each on 16 vCPUs (AMD EPYC, Intel Xeon)."]}